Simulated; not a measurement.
{"property": "capture of carriers at a defect's level", "host": "β-Si₃N₄", "formula": "Si3N4", "space_group": "P6_3/m", "defect": "P on a site of Si next to an interstitial O", "symbol": "P_Si–O_i", "level": "(+1/0)", "method": "Every value is calculated by DFT, and not measured, in our plane-wave PAW DFT code. Each is under its method's name: the screened hybrid HSE06; DD-r²SCAN, which is r²SCAN with a share of 1/ε∞ = 0.248 of unscreened exact exchange; the middle-range hybrid HISS; or plain r²SCAN, whose gap is too narrow. The cell has 168 sites, on r²SCAN's lattice, with one mean-value k-point and smooth cutoffs centred on 510 eV (HSE06 and HISS) and 540 eV (DD-r²SCAN and r²SCAN). Each charge's start came from a search of many sites, shapes and spins in r²SCAN and HSE06, on an earlier build. HSE06 relaxed those starts. To find two states that a downhill path joins, one charge's structure is then given the other charge and relaxed. Each method relaxed both states at those spins, and followed each along the line through the minima, with closed shells kept unpolarised. Lower electronic states were searched for at both minima's structures, and not at the other points. The points take a looser SCF tolerance than the default, which moved a test's energy by under 0.2 meV. Where the carrier leaves its orbital on the defect, the difference of the two curves is extended as a straight line. Levels have Kumagai and Oba's correction (Phys. Rev. B 89, 195205), and count from that method's own band edges. The ions beyond the cell are added, as a second vibration that a point charge displaces, to the relaxation energies, Huang–Rhys factors, light, barriers and cross-sections. Cross-sections follow Alkauskas, Yan and Van de Walle (Phys. Rev. B 90, 075202), on each method's anharmonic curves. All take HSE06's electron–phonon coupling with the bands within 26 meV of the edge, uncorrected for the cell's charge, and a point charge's Sommerfeld factor at HSE06's harmonic mean mass. That analysis is by our own code. There is no spin–orbit coupling, dispersion term, vibrational entropy or narrowing of the gap by vibrations.", "lab_check": {"result": "This kind missed most of the marks that were set before it was compared with measurements. Only its levels passed. The figures are HSE06's, mostly for Si, Ge and GaN, and no gate oxide or silicon nitride was checked.", "levels": "Passed in HSE06 and DD-r²SCAN, and missed in the other two. 55 of 57 were found, and missed by 0.13 eV on average (10% of the gap), and by up to 0.67. DD-r²SCAN's missed by 0.13, HISS's by 0.18 and r²SCAN's by 0.28. Differences within a host missed by 0.14 eV, which is 90% of their mean size, though those over 0.2 eV had the right sign in 93% of pairs. The only three in oxides (Ga₂O₃ and ZnO) were all about 0.4 eV too shallow (34 to 71% of their depth). HSE06's gaps of GaN and AlN are 8% too narrow, and the other hybrids' 5 to 16% too wide. Oxides' gaps may be further off.", "relaxation_energies": "Missed. 20 were too large by 0.17 eV on average (53% of the measured mean), as an offset and not a factor, and the other hybrids' were larger still. In GaN about 0.07 eV of that comes from how the measured ones are defined. Changes within a host were good to 28%, and those over 0.1 eV had the right sign in 96% of pairs. Ten phonon energies were 37% too low, largely as they leave out the ions beyond the cell.", "light": "Missed. All 16 energies were too low, by 0.45 eV on average (17%; DD-r²SCAN's missed by 12% and HISS's by 11%) and by up to 1.3 in ZnO, though changes over 0.2 eV within a host all had the right sign. Ten widths in GaN were within 11% on average, but their order was unreliable.", "cross_sections": "Missed badly. 30 of 44 got a value. The 16 that release under three times their relaxation energy were off by a median factor of 10, and by up to 10⁵. The other 14 were off by a median factor of about 6,000, and by up to 10¹⁰ or more, nearly all too low, as were all 7 at attractive centres.", "barriers": "Missed. The cross-sections' own had a value for only 11, which missed by 0.02 eV on average, or as much as their size. Of the 16 classical barriers on the curves, 8 were under 0.1 eV, and the rest were 0.12 to 2.3 eV. So a high barrier or a small cross-section here doesn't show that the real capture is slow."}, "known_error": "A random sample, of 69 levels of 25 defects, was repeated in HSE06 in a cell about twice as large, at one k-point. In gaps over 2 eV the levels moved by 0.3% of the gap on average, the relaxation energies by 1.5% of their mean and the barriers by 5% of theirs. In narrower gaps those were 1.3%, 7% and 27%, the last mostly in a few cases. Cross-sections typically moved under twofold, but at worst by over 10⁵ (in Ge). By the later, fuller set of those repeats, about one in nine distances between the minima, and one in seven Huang–Rhys factors, moved by 10% or more. Searching 26 crossings in all coordinates changed their barriers by about 20% of their mean, and lowered 5 by over 0.1 eV. In a small cell, VASP's HSE06 repeated 172 sums of the two relaxation energies to 0.3% of their mean in the wider gaps, and to 0.5% in the narrower. In one more it ended in another electronic state, and was 55% higher. A barrier that rests on an extended curve is rough. Searching 61 defects again, with three times the random moves, found a lower state at 7 of their 183 stable charges (4%).", "definitions": "Q is the mass-weighted distance along the straight line from the higher charge's minimum (x = 0) to the lower's (x = 1). A charge's relaxation energy is its energy at the other's structure above its own minimum. Its phonon energy is from the cell's curvature along Q about that minimum, and its Huang–Rhys factor counts the phonons in its relaxation. A barrier on the curves is the least classical energy at which the two states meet, with the carrier at its band's edge. Tunnelling or a crossing off the line can make a real activation energy far lower, and a repulsive centre's field adds to it. Marcus's is (released − λ)²/4λ, for the mean relaxation energy λ, where the two are within twofold. A capture is inverted if it releases more than the final charge's relaxation energy. Light's energies are vertical ones, between the level and that band's edge. They're given where they lie in the gap and both charges keep the carrier on the defect, and don't show that it glows. A width is at half height, for a Gaussian. It takes one vibration along the line for all those in the cell, and so is narrower than they would give wherever soft and stiff ones both take part. A cross-section is for direct capture by many phonons alone, into one final structure, and is the coefficient over √(3kT/m), with the density-of-states mass. It leaves out capture through excited or hydrogen-like states, other vibrations, Auger capture and light, so a real one can be far larger. The carrier is taken to be in its band, though many oxides trap holes by themselves. A host's atom between the sites, with an empty site beside it, has sometimes just swung aside by about 1 Å, with its bonds whole. A small v is a vacancy.", "notes_with_values_in_HSE06_unless_they_name_another_method": ["Some of these results are doubtful; see the notes after them."], "band_gap_eV": {"HSE06": 5.77, "DD-r²SCAN": 6.95, "HISS": 6.62, "r²SCAN": 4.99}, "level_above_valence_band_eV": {"HSE06": 0.53, "DD-r²SCAN": 0.73, "HISS": 0.81, "r²SCAN": -0.32}, "distance_between_the_minima_u½Å": {"HSE06": 4.0, "DD-r²SCAN": 3.98, "HISS": 4.05, "r²SCAN": 3.88}, "longest_move_of_an_atom_Å": {"HSE06": 0.75, "DD-r²SCAN": 0.74, "HISS": 0.75, "r²SCAN": 0.72}, "part_of_each_relaxation_energy_from_ions_beyond_the_cell_eV": 0.21, "states": [{"charge": 1, "net_spin_μB": 0, "structure_in_HSE06": "One O lies between the sites, with 1 P at 1.47 Å, 9 N at 2.50 to 2.91 Å and 2 Si at 2.63 to 2.70 Å. One P lies between the sites, with 1 O at 1.47 Å and 3 N at 1.66 to 1.68 Å. A 4-fold site of Si is empty, 2.69 Å from the O and 1.22 Å from the P. Those two atoms are 1.47 Å apart. Of the host's other atoms, these have drawn together: N–N from 2.91 to 1.55 Å. Only an atom's twelve nearest neighbours are counted, and others may be as near as the last.", "relaxation_energy_eV": {"HSE06": 1.52, "DD-r²SCAN": 1.62, "HISS": 2.01, "r²SCAN": 0.58}, "phonon_energy_meV": {"HSE06": 87, "DD-r²SCAN": 84, "HISS": 93, "r²SCAN": 75}, "Huang_Rhys_factor": {"HSE06": 17.0, "DD-r²SCAN": 18.0, "HISS": 21.0, "r²SCAN": 6.6}}, {"charge": 0, "net_spin_μB": 1, "structure_in_HSE06": "One O lies between the sites, with 1 P at 1.48 Å, 9 N at 2.48 to 2.90 Å and 2 Si at 2.64 to 2.72 Å. One P lies between the sites, with 1 O at 1.48 Å and 3 N at 1.66 to 1.69 Å. A 4-fold site of Si is empty, 2.66 Å from the O and 1.18 Å from the P. Those two atoms are 1.48 Å apart. Only an atom's twelve nearest neighbours are counted, and others may be as near as the last.", "relaxation_energy_eV": {"HSE06": 3.93, "DD-r²SCAN": 4.28, "HISS": 4.48, "r²SCAN": 3.83}, "phonon_energy_meV": {"HSE06": 38, "DD-r²SCAN": 41, "HISS": 42, "r²SCAN": 38}, "Huang_Rhys_factor": {"HSE06": 100.0, "DD-r²SCAN": 100.0, "HISS": 100.0, "r²SCAN": 97.0}}], "electron_capture": {"reaction": "P_Si–O_i(+1) + e⁻ → P_Si–O_i(0)", "centre": "attractive", "energy_released_eV": {"HSE06": 5.24, "DD-r²SCAN": 6.22, "HISS": 5.81, "r²SCAN": 5.31}, "barrier_rests_on_an_extended_curve_in": "HSE06, DD-r²SCAN, HISS and r²SCAN", "barrier_on_the_curves_eV": {"HSE06": "0.2 to 0.5, by where the extension begins", "DD-r²SCAN": "0.5 to 1.6, by where the extension begins", "HISS": "0.2 to 0.5, by where the extension begins", "r²SCAN": "0.3 to 0.7, by where the extension begins"}, "emitted_light_eV": {"HSE06": 1.3, "DD-r²SCAN": 1.95, "HISS": 1.33, "r²SCAN": 1.48}, "its_width_at_0_K_eV": {"DD-r²SCAN": 0.89, "r²SCAN": 0.88}, "no_cross_section": "The curves give none."}, "hole_capture": {"reaction": "P_Si–O_i(0) + h⁺ → P_Si–O_i(+1)", "centre": "neutral", "energy_released_eV": {"HSE06": 0.53, "DD-r²SCAN": 0.73, "HISS": 0.81, "r²SCAN": -0.32}, "absorbed_light_that_frees_the_carrier_eV": {"HSE06": 4.46, "DD-r²SCAN": 5.01, "HISS": 5.3, "r²SCAN": 3.51}, "doubts_on_the_cross_section": "The coupling was taken at a minimum beyond the stretch over which the curves follow one orbital, so it may be another orbital's.", "direct_multiphonon_cross_section_at_300_K_cm²": {"HSE06": 1.2e-23, "DD-r²SCAN": 8.6e-22, "HISS": 6.2e-24, "r²SCAN": "under 1e-24"}, "its_range_among_the_hybrids_in_decades": 2.1, "in_HSE06": {"coupling_eV_per_u½Å": 0.034, "coupling_taken_at": "P_Si–O_i(+1)", "Sommerfeld_factor_at_300_K": 1.0, "coefficient_at_300_K_cm³_per_s": 1.4e-16, "cross_section_cm²": {"150 K": "under 1e-24", "450 K": 5.9e-21}, "its_activation_energy_near_300_K_eV": 0.46}}, "agreement_between_methods": {"the_level_lies": {"in the gap's lower half": "HSE06, DD-r²SCAN and HISS", "outside the gap": "r²SCAN"}, "the_electron's_capture_is": {"inverted": "HSE06, DD-r²SCAN, HISS and r²SCAN"}, "the_hole's_capture_is": {"not inverted": "HSE06, DD-r²SCAN, HISS and r²SCAN"}, "range_of_λ_among_the_hybrids_as_percent_of_its_mean": 17}, "atoms_in_HSE06": {"orbital_that_takes_the_carrier": "By Löwdin's projections at x = 0.43 and one k-point, which can make like atoms differ, it has 49% on N4 (mostly p) and 31% on N5 (mostly p), and 4% on the half of the atoms that is furthest from the defect.", "bonds_and_near_distances_that_change_most_Å_from_+1_to_0": ["N4–N5 1.551 → 2.796", "N5–Si5 1.922 → 1.742", "Si1–N5 1.910 → 1.741", "Si4–N5 1.914 → 1.746", "Si2–N4 1.806 → 1.721", "Si3–N4 1.798 → 1.723"], "columns": "atom | place at x = 0, in Å from the defect's middle | move to x = 1, in Å | moments at x = 0 and 1, in μB | Bader charges likewise", "nearest_atoms": ["O1 | -1.25 0.61 -0.03 | 0.04 -0.01 0.06 | 0.00 0.00 | -1.56 -1.56", "P1 | 0.08 -0.03 -0.01 | 0.04 -0.02 0.04 | 0.00 0.00 | 3.66 3.65", "N1 | -0.21 -1.66 0.02 | -0.01 -0.01 0.01 | 0.00 0.00 | -2.32 -2.32", "N2 | 0.98 0.41 -1.35 | -0.01 0.00 0.01 | 0.00 0.00 | -2.32 -2.31", "N3 | 0.93 0.44 1.37 | 0.04 -0.03 0.04 | 0.00 0.00 | -2.32 -2.31", "N4 | 2.70 -1.75 0.78 | -0.07 0.06 -0.74 | 0.00 0.68 | -1.50 -1.69", "Si1 | 1.08 -0.55 2.76 | 0.05 -0.03 0.09 | 0.00 0.01 | 3.15 3.19", "N5 | 2.58 -1.64 2.32 | -0.05 0.03 0.51 | 0.00 0.06 | -1.66 -2.35", "Si2 | 4.18 -0.93 0.15 | -0.01 -0.01 -0.11 | 0.00 0.05 | 3.17 3.19", "Si3 | 2.35 -3.40 0.14 | 0.01 0.00 -0.10 | 0.00 0.05 | 3.17 3.19", "N6 | 2.52 -1.60 -2.73 | 0.02 -0.01 -0.03 | 0.00 0.06 | -2.39 -2.35", "Si4 | 2.34 -3.45 2.89 | -0.01 0.11 0.03 | 0.00 0.01 | 3.15 3.19", "Si5 | 4.26 -0.90 2.90 | -0.12 -0.05 0.03 | 0.00 0.01 | 3.15 3.19", "N7 | 5.15 -1.28 1.52 | -0.15 -0.09 -0.03 | 0.00 0.01 | -2.39 -2.39"]}, "curves_in_HSE06": {"columns": "x | Q in u½Å | the cell's energy in eV above its own minimum, of P_Si–O_i(+1) | of P_Si–O_i(0). Brackets mark a point that the curve leaves out, as one charge's electrons are changing their state there or before it, and a dash one that wasn't obtained.", "points": ["-0.31 | -1.26 | 2.680 | (7.332)", "-0.25 | -1.01 | 1.459 | (6.094)", "-0.18 | -0.73 | 0.624 | (5.166)", "-0.14 | -0.56 | 0.330 | (4.769)", "0.00 | 0.00 | 0.000 | (3.728)", "0.14 | 0.57 | 0.172 | 2.626", "0.29 | 1.14 | 0.504 | 1.662", "0.43 | 1.71 | 0.837 | 0.975", "0.57 | 2.28 | 1.086 | 0.519", "0.71 | 2.85 | 1.218 | 0.224", "0.86 | 3.42 | (1.273) | 0.056", "1.00 | 4.00 | (1.314) | 0.000", "1.23 | 4.90 | (1.463) | 0.142", "1.46 | 5.85 | (1.828) | 0.613", "1.69 | 6.76 | (2.415) | 1.416", "1.92 | 7.68 | (3.219) | 2.617"]}, "host_crystal": {"primitive_cell_Å": ["0.0000 0.0000 -2.9061", "3.8027 -6.5865 0.0000", "-7.6055 0.0000 0.0000"], "supercell_matrix": [[0, 2, 1], [0, 1, -1], [-4, -1, 0]], "nearest_image_Å": 13.2, "means_over_directions_in_r²SCAN": {"optical_permittivity": 4.02, "static_permittivity": 7.75, "mean_longitudinal_optical_phonon_meV": 130}, "masses_of_one_band_and_valley_in_HSE06": {"electron": {"density_of_states": 0.71, "harmonic_mean": 0.47}, "hole": {"density_of_states": 1.0, "harmonic_mean": 0.96}}}, "notes_on_the_results": {"notes_with_values_in_HSE06_unless_they_name_another_method": ["This P_Si–O_i(+1) lies 0.83 eV above the lowest that was found at that charge, and so is metastable. The level between the two charges' lowest states is at 1.36 eV from the valence band's edge.", "In P_Si–O_i(+1), P has left its site.", "At the other charge's structure P_Si–O_i(+1) has a lower electronic state than the one whose values are given: by 0.54 eV in HSE06 (net spin 0 μB), 0.73 eV in DD-r²SCAN (net spin 2 μB), 0.73 eV in HISS (net spin 2 μB) and 0.39 eV in r²SCAN (net spin 2 μB).", "In P_Si–O_i(0), P has left its site.", "In the search for starts this pair at +1 lay above its separated parts at every Fermi level, so there it isn't bound, and would last only while they can't move.", "In HSE06, DD-r²SCAN, HISS and r²SCAN the range of the electron's barrier includes an extension from a point at which two orbitals seem to mix, which tends to be too high.", "In HSE06 the relaxation energy of P_Si–O_i(+1) is from a calculated point that the curves leave out, where the carrier has partly spread. The extended curve passes above it, at 1.82 eV, since the spreading lowers that point and the extension can overshoot.", "In HSE06 and HISS the carrier changes its orbital on the defect between the minima. The curves keep to one orbital, so barriers beyond that change are less sure.", "In HSE06, DD-r²SCAN and HISS an atom moves by over 0.6 Å, so one straight vibration describes the change only roughly.", "In r²SCAN the level lies outside the gap, so one of the two charges would give up its carrier to a band.", "In r²SCAN the relaxation energy of P_Si–O_i(+1) is from a calculated point that the curves leave out, where the carrier has partly spread. The extended curve passes above it, at 1.19 eV, since the spreading lowers that point and the extension can overshoot.", "In r²SCAN a curve has a hump between the minima, so the straight line is a poor path, and its barriers, phonon energies and cross-sections may be far off."]}, "run_times": ["HSE06 relaxation and search for lower electronic states in our DFT code, 4 runs (169 atoms): 21 to 26 s each on one H100.", "HSE06 in our DFT code: both charges' relaxations, the points of both curves, and the searches for lower electronic states (169 atoms): 220 s on one H100.", "HSE06 relaxation of the perfect supercell, and band edges in the primitive cell, in our DFT code (168 atoms): 12 s on one H200.", "HSE06 electron–phonon couplings with the band edges in our DFT code (169 atoms): 60 s on one H100.", "DD-r²SCAN in our DFT code: both charges' relaxations, the points of both curves, and the searches for lower electronic states (169 atoms): 269 s on one H100.", "DD-r²SCAN relaxation of the perfect supercell, and band edges in the primitive cell, in our DFT code (168 atoms): 16 s on one H200.", "HISS in our DFT code: both charges' relaxations, the points of both curves, and the searches for lower electronic states (169 atoms): 244 s on one H100.", "HISS relaxation of the perfect supercell, and band edges in the primitive cell, in our DFT code (168 atoms): 27 s on one H200.", "r²SCAN in our DFT code: both charges' relaxations, the points of both curves, and the searches for lower electronic states (169 atoms): 861 s on 32 vCPUs (AMD EPYC 9755).", "r²SCAN relaxation of the perfect supercell, and band edges in the primitive cell, in our DFT code (168 atoms): 9 s on 32 vCPUs (AMD EPYC)."]}